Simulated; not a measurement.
{"formula": "Rb3LaAc2Se6", "space_group": "C2/m", "property": "orbital make-up of the electronic states", "method": {"name": "r²SCAN+rVV10, with Löwdin's projections of the states", "program": "our DFT code", "known_error": "In our tests on 61 crystals, our DFT code and VASP agreed within 0.05 eV on a centre and 1 point on a share nine times in ten, but another choice of orbitals often changes a share by 10 to 60% of itself, and typically moves a centre by 0.1 eV, or by 0.3 for an early metal's d and 0.7 for a metal's p."}, "notes": ["Our DFT code projects the states on free atoms' orbitals, made orthogonal by Löwdin's method, and our own script averages over energy, so counts and shares are approximate.", "A shell's centre is the mean energy of the middle 80% of its filled states, over all its element's atoms, and its marks are the means around their 10% and 90% points. Its count includes its share of the bonds, so a formally empty shell has one too.", "Energies are from the valence-band top, and states are counted down to −12 eV, or −17 for Rb 4p, La 5d, Ac 6d and Se 4p. A shell may have gaps between its marks, so its centre is a mean and needn't be a level. Weight in a distant band can pull a mark far out, and the centre too.", "The shares of the highest filled and the lowest empty state are means over any states that are degenerate with them. Those within 0.3 eV can differ, since a flatter band nearby can outweigh that state.", "The rest of the states lies in shells that aren't named, such as most elements' outer s, or in no orbital, as between the atoms. Most metals' empty p shells aren't projected on, so their neighbours' counts and shares take in part of that weight.", "The d shells of La and Ac are wide enough to take in part of the neighbours' states, so their weight in the filled states can be too high.", "The f shell of La is empty in the free atom, so its count is mixed in from other states, and its weight in the filled states depends much on the projection.", "The f shell of Ac is empty in the free atom, so its count is mixed in from other states, and its weight in the filled states depends much on the projection.", "These states are calculated without spin–orbit coupling, which would split Rb 4p and Se 4p.", "The remaining notes are on the crystal's structure and ground state.", "The gap in r²SCAN+rVV10 is typically 20 to 30% too narrow, by our tests.", "With spin–orbit coupling a gap in r²SCAN+rVV10 is usually too narrow, so it needn't be nearer the real one than the gap without."], "structure": {"cell": {"a": 20.514, "b": 4.533, "c": 9.479, "beta": 106.84}, "sites": [["Rb", "2a", 0, 0, 0], ["Rb", "4i", 0.333, 0, 0.6657], ["La", "2c", 0, 0, 0.5], ["Ac", "4i", 0.3346, 0, 0.1687], ["Se", "4i", 0.1549, 0, 0.6009], ["Se", "4i", 0.1752, 0, 0.0628], ["Se", "4i", 0.4928, 0, 0.28]], "relaxed_in": "r²SCAN+rVV10", "starting_structure": "a calculated one from the Alexandria database"}, "values": {"filled_shells": {"Rb 4p": {"electrons_per_atom": 6.0, "centre_eV": -9.96, "lower_mark_eV": -10.4, "upper_mark_eV": -9.8}, "La 5d": {"electrons_per_atom": 1.7, "centre_eV": null, "lower_mark_eV": null, "upper_mark_eV": -0.7}, "La 4f": {"electrons_per_atom": 0.2, "centre_eV": -0.48, "lower_mark_eV": -2.8, "upper_mark_eV": -0.1}, "Ac 6d": {"electrons_per_atom": 1.8, "centre_eV": null, "lower_mark_eV": null, "upper_mark_eV": -0.7}, "Ac 5f": {"electrons_per_atom": 0.5, "centre_eV": -1.78, "lower_mark_eV": -10.6, "upper_mark_eV": -0.2}, "Se 4p": {"electrons_per_atom": 4.8, "centre_eV": -0.91, "lower_mark_eV": -1.8, "upper_mark_eV": -0.2}}, "shares_within_0.3_eV_of_the_valence_band_top_percent": {"Se 4p": 89, "Ac 5f": 4, "La 4f": 2, "Ac 6d": 1, "La 5d": 1, "the rest": 3}, "shares_within_0.3_eV_of_the_conduction_band_bottom_percent": {"Ac 6d": 43, "La 5d": 30, "Se 4p": 7, "La 4f": 2, "Ac 5f": 1, "the rest": 17}, "shares_of_the_highest_filled_state_percent": {"Se 4p": 89, "Ac 5f": 7, "La 4f": 3, "the rest": 2}, "shares_of_the_lowest_empty_state_percent": {"Ac 6d": 48, "La 5d": 28, "Se 4p": 6, "the rest": 18}}, "ground_state": {"method": "r²SCAN+rVV10", "program": "our DFT code", "energy_above_hull_meV_per_atom": 3, "magnetic_order": "none"}, "notes_on_the_results": {"notes": ["Part of La 5d lies far down, among the s bands, which pull its lower mark down to −9.8 eV, and can pull its centre too, which comes out at −1.97 eV, so neither is given as a value.", "Part of Ac 6d lies far down, among the s bands, which pull its lower mark down to −11.1 eV, and can pull its centre too, which comes out at −2.55 eV, so neither is given as a value.", "The highest energy at which Rb 4p holds most of the states is −9.61 eV, and the next band begins 7.30 eV above that."]}, "run_times": {"this_property": ["Our DFT code, r²SCAN+rVV10 single point with density of states (12 atoms, 108 k-points, 1,014-point k-mesh for the density of states): 2.1 min on 16 vCPUs (Intel Xeon)."]}}